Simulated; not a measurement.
{"formula": "K2SnI4", "space_group": "Cmmm", "property": "phonon spectrum", "method": {"name": "harmonic phonons by finite displacements in r²SCAN+rVV10", "program": "Our DFT code for the forces and phonopy 4.13 for the interpolation, with our own scripts for the force constants and sums", "known_error": "In our tests of r²SCAN, 11 of 136 crystals with a measured structure had an imaginary mode, and in 7 crystals whose lowest mode was at 20i to 73i cm⁻¹, VASP's lay within 9 cm⁻¹ of it."}, "notes": ["The force constants are from frozen waves at 8 distinct wavevectors, on a superlattice that is at least 18 Å across.", "The LO–TO splitting is from Born charges and ε∞ found by perturbation theory in our DFT code with r²SCAN.", "The optical frequencies at Γ are without the shift of the longitudinal modes.", "The zone's boundary is listed only where a wave doubles the cell.", "The dispersion's lines are in the reciprocal axes of the conventional cell, and run from Γ up to the wave that doubles the primitive cell. A point with * is interpolated, which is least sure for the lowest branches, and can make a real mode imaginary. At ζ = 0 the longitudinal modes have their shift for that direction.", "A negative frequency is an imaginary one.", "Wavevectors q are in the reciprocal axes of the conventional cell. After ≡ comes the shortest equivalent one.", "The values leave out spin–orbit coupling.", "The remaining notes are on the crystal's structure and ground state.", "The gap of a halide in r²SCAN+rVV10 is typically 25 to 35% too narrow, by our tests.", "With spin–orbit coupling a gap in r²SCAN+rVV10 is usually too narrow, so it needn't be nearer the real one than the gap without."], "caution": "Some of these results are doubtful; see the notes after them.", "structure": {"cell": {"a": 10.074, "b": 13.812, "c": 4.685}, "sites": [["K", "4e", 0.25, 0.25, 0], ["Sn", "2c", 0.5, 0, 0.5], ["I", "4g", 0.2803, 0, 0], ["I", "4j", 0, 0.2684, 0.5]], "relaxed_in": "r²SCAN+rVV10", "starting_structure": "a calculated one from the Alexandria database"}, "values": {"has_imaginary_modes": true, "most_imaginary_frequency_cm-1": -11, "most_imaginary_at": "q = (1, 0, 0) ≡ (0, 1, 0)", "highest_frequency_cm-1": 149, "optical_frequencies_at_gamma_cm-1": [17, 27, 38, 41, 64, 64, 68, 73, 77, 80, 82, 94, 104, 120, 120, 124, 134, 141], "highest_longitudinal_frequency_at_gamma_cm-1": 149, "frequencies_at_zone_boundary_cm-1": {"q = (1, 0, 0) ≡ (0, 1, 0)": [-11, 13, 20, 23, 28, 30, 42, 64, 65, 68, 71, 75, 81, 103, 111, 112, 114, 118, 120, 134, 142], "q = (0, 0, 1/2)": [-10, 22, 29, 41, 44, 44, 47, 68, 68, 70, 71, 71, 81, 87, 96, 110, 115, 120, 129, 129, 135], "q = (1/2, 1/2, 1/2)": [-9, 29, 41, 43, 44, 49, 55, 56, 57, 61, 68, 70, 81, 88, 98, 108, 116, 128, 129, 130, 131], "q = (1, 0, 1/2)": [-9, 27, 28, 32, 36, 46, 52, 65, 67, 68, 69, 77, 81, 81, 89, 104, 122, 126, 129, 134, 136], "q = (1/2, 1/2, 0)": [13, 15, 24, 27, 43, 44, 48, 50, 51, 60, 68, 74, 82, 91, 105, 111, 113, 113, 132, 141, 147]}, "dispersion_cm-1": {"(ζ, 0, 0)": {"ζ = 0": [0, 0, 0, 17, 28, 38, 41, 64, 64, 68, 73, 77, 80, 82, 96, 104, 120, 120, 132, 141, 149], "ζ = 1/4*": [9, 11, 13, 21, 35, 39, 40, 58, 60, 68, 73, 73, 81, 84, 97, 107, 118, 120, 131, 142, 148], "ζ = 1/2*": [13, 17, 17, 27, 36, 44, 47, 51, 52, 68, 68, 74, 81, 92, 99, 113, 113, 119, 129, 141, 145], "ζ = 3/4*": [13, 15, 19, 27, 29, 30, 45, 59, 65, 66, 68, 75, 81, 103, 105, 107, 117, 118, 124, 137, 143], "ζ = 1": [-11, 13, 20, 23, 28, 30, 42, 64, 65, 68, 71, 75, 81, 103, 111, 112, 114, 118, 120, 134, 142]}, "(0, ζ, 0)": {"ζ = 0": [0, 0, 0, 17, 27, 38, 45, 64, 64, 68, 73, 77, 82, 94, 95, 104, 120, 124, 135, 139, 148], "ζ = 1/4*": [6, 7, 13, 17, 25, 37, 47, 60, 64, 68, 73, 75, 82, 95, 97, 103, 120, 124, 135, 137, 147], "ζ = 1/2*": [11, 12, 17, 20, 21, 35, 52, 53, 64, 68, 73, 75, 82, 96, 103, 104, 120, 122, 132, 134, 144], "ζ = 3/4*": [6, 13, 19, 20, 25, 32, 44, 61, 65, 68, 71, 76, 82, 102, 103, 110, 120, 120, 123, 134, 143], "ζ = 1": [-11, 13, 20, 23, 28, 30, 42, 64, 65, 68, 71, 75, 81, 103, 111, 112, 114, 118, 120, 134, 142]}, "(0, 0, ζ)": {"ζ = 0": [0, 0, 0, 27, 30, 41, 64, 64, 68, 73, 77, 80, 82, 89, 94, 104, 120, 124, 135, 141, 141], "ζ = 1/8*": [7, 13, 23, 32, 38, 40, 59, 61, 66, 72, 74, 81, 84, 92, 93, 109, 120, 120, 132, 139, 140], "ζ = 1/4*": [14, 22, 38, 38, 45, 53, 53, 54, 60, 71, 71, 80, 84, 89, 100, 109, 118, 119, 127, 136, 136], "ζ = 3/8*": [20, 20, 32, 43, 44, 47, 48, 61, 66, 70, 71, 73, 81, 89, 100, 107, 116, 123, 126, 132, 135], "ζ = 1/2": [-10, 22, 29, 41, 44, 44, 47, 68, 68, 70, 71, 71, 81, 87, 96, 110, 115, 120, 129, 129, 135]}}, "density_of_states": {"bin_width_cm-1": 10, "percent_of_modes": [0, 6, 7, 7, 9, 8, 12, 8, 9, 4, 4, 9, 7, 8, 2], "percent_imaginary": 0.5}, "mean_frequency_cm-1": null, "zero_point_energy_meV_per_atom": null, "vibrational_entropy_J_per_K_mol_atoms": null, "isochoric_heat_capacity_J_per_K_mol_atoms": null}, "ground_state": {"method": "r²SCAN+rVV10", "program": "our DFT code", "energy_above_hull_meV_per_atom": 23, "magnetic_order": "none"}, "notes_on_the_results": {"notes": ["There are imaginary modes at 4 of the 8 wavevectors that were calculated. The lowest calculated mode is 11i cm⁻¹ at the zone-boundary point q = (1, 0, 0) ≡ (0, 1, 0). It has 71% of its kinetic energy on I and 29% on K. K moves furthest. So the crystal would probably distort at 0 K, unless zero-point motion prevents it. Heat can make such a structure stable, which harmonic phonons can't show.", "The sums over the modes don't count as values, since they need every mode to be real. With every imaginary mode, which is 0.5% of all, taken as a real one of the same size, the sums over the zone give a mean frequency of 76 cm⁻¹, a zero-point energy of 14.1 meV per atom, and at 298 K an entropy of 54.4 and a heat capacity of 24.6 J/(K·mol of atoms)."]}, "run_times": {"this_property": ["Our DFT code, r²SCAN+rVV10 single point, 11 runs (7 atoms, 64 k-points): 20 to 33 s each on 4 vCPUs (Intel Xeon), summing to 5.4 min.", "Our DFT code, r²SCAN+rVV10 single point, 39 runs: from 10 s (14 atoms, 32 k-points) to 65 s (28 atoms, 16 k-points) on 16 vCPUs, summing to 17 min.", "Our DFT code, r²SCAN DFPT permittivity and Born charges with their ground state (7 atoms, 54 k-points, further k-points of its own for the field's response): 19 s on 16 vCPUs (Intel Xeon).", "phonopy, phonon spectrum and thermal properties from given force constants (7 atoms): 2 s on 4 vCPUs (AMD EPYC).", "phonopy, phonon density of states from given force constants (7 atoms): 1 s on 4 vCPUs (AMD EPYC).", "phonopy, phonon dispersion from given force constants (7 atoms): 1 s on 4 vCPUs (AMD EPYC).", "Together these used 5.1 vCPU-hours."]}}